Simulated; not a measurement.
{"formula": "HgGeSe", "space_group": "Pmn2_1", "property": "surface energy and band edges", "of": {"face": "(0 3 1)", "terminations": ["Se, with Ge at 0.81 Å and Ge at 1.47 Å beneath it as cut", "Hg, with Hg at 0.75 Å, Se at 0.92 Å and Ge at 1.99 Å beneath it as cut"]}, "method": {"name": "r²SCAN+rVV10 on a slab", "program": "dft"}, "notes": ["The cut isn't flat, but goes round some atoms.", "The slab's two sides differ, so its energy and stress are their means, and any pair of numbers is in the order of the terminations.", "The slab is bare and stoichiometric. A learned potential (PET-OMat) chose its cut.", "The values leave out spin–orbit coupling."], "caution": "Some of these results are doubtful; see the notes after them.", "structure": {"cell": {"a": 3.644, "b": 7.457, "c": 5.806}, "sites": [["Hg", "2a", 0, 0.0284, 0], ["Ge", "2a", 0, 0.6318, 0.353], ["Se", "2a", 0, 0.6026, 0.7954]], "relaxed_in": "r²SCAN+rVV10", "starting_structure": "a calculated one from the Alexandria database", "slab": {"atoms": 48, "thickness_A": 18.3, "surface_cell": {"a": 3.64, "b": 18.95, "gamma": 90.0}}}, "values": {"mean_surface_energy_J_per_m2": null, "ionisation_energy_eV": null, "electron_affinity_eV": null}, "ground_state": {"method": "r²SCAN+rVV10", "program": "dft", "energy_above_hull_meV_per_atom": 83, "magnetic_order": "none"}, "notes_on_the_results": {"notes": ["As cut, the slab seems to have an electric field inside, from a polar cut or from charge that passes between its sides, and it wasn't relaxed. Another termination of this face needn't have one. Such a field tilts a slab's levels, and makes its energy depend on its thickness. So its figures are unreliable, and none is given as a value.", "The cut breaks 5.8 Hg–Se (3.39 Å) and 1.4 Ge–Se (2.58 Å) bonds per nm², besides 5.8 Hg–Ge (3.24 Å), 2.9 Hg–Hg (3.45 Å) and 1.4 Ge–Se (3.25 Å) contacts, for the two new faces together.", "The remaining notes are on the crystal's structure and ground state.", "The crystal's relaxation moved far from the starting structure.", "Another structure of this formula, one from Alexandria in space group P2_1/m, lies 12 meV per atom below the crystal.", "In r²SCAN+rVV10, a gap as narrow as this crystal's is often half the real one, or less."], "on_the_method": {"known_error": "None applies, since it gives no value."}}, "run_times": {"this_property": ["The learned potential PET-OMat, first guess at the structure, which DFT may not use (6 atoms): 15 s on 4 vCPUs (AMD EPYC).", "The learned potential PET-OMat, screening and relaxations of candidate slabs, 5 runs (at most 128 atoms): from 44 s (1 face) to 4.3 min (12 faces) on 16 vCPUs (AMD EPYC), summing to 7.8 min.", "r²SCAN+rVV10 single point, 22 runs: from 10 s (18 atoms, 40 k-points, cell with vacuum) to 4.0 min (42 atoms, 60 k-points, cell with vacuum) on 16 vCPUs, summing to 28 min.", "r²SCAN+rVV10 single point, 10 runs: from 15 s (12 atoms, 15 k-points, cell with vacuum) to 49 s (18 atoms, 40 k-points, cell with vacuum) on 4 vCPUs (Intel Xeon), summing to 4.4 min.", "r²SCAN+rVV10 relaxation in a fixed cell, 4 runs (28 k-points, cell with vacuum): from 14 s (12 atoms, 7 steps) to 28 s (18 atoms, 4 steps) on 16 vCPUs, summing to 83 s.", "r²SCAN+rVV10 single point with band energies, 2 runs (18 atoms, 40 k-points, bands at 33 k-points, cell with vacuum): 17 to 40 s each on 16 vCPUs.", "r²SCAN+rVV10 single point with band energies, 2 runs (6 atoms, bands at 1 k-point): 12 s (108 k-points) and 13 s (128 k-points) on 4 vCPUs (Intel Xeon).", "HSE06 single point with band energies (6 atoms, 108 k-points, bands at 6 k-points): 49 s on 16 vCPUs (Intel Xeon).", "HSE06 single point, 2 runs (12 atoms, 15 k-points, cell with vacuum): 16 to 40 s each on 16 vCPUs.", "Together these used 11 vCPU-hours.", "These runs were for 10 cuts of its faces together."]}}